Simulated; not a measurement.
{"formula": "Sr3Au4Al4", "space_group": "I-43m", "property": "Bader charges", "method": {"name": "r²SCAN, with Bader's analysis of the density", "program": "our DFT code", "known_error": "In our tests on over 100 crystals, our DFT code's and VASP's mean charges of an element differed by 0.01 e in the median, and by about 0.3 e at most, in perchlorates, where our DFT code's match a calculation with all the electrons."}, "notes": ["A Bader charge is not an oxidation state: in a salt it's usually smaller, and in an alloy it also counts how the atoms share the space.", "Our own script averages the atoms' charges, and gives any maximum of the density on a bond between two like atoms of a non-metal or metalloid to those atoms.", "Electrons between the atoms, as in an electride, count as an atom's unless the density has a maximum there.", "The values leave out spin–orbit coupling."], "caution": "The crystal's structure or ground state is in some doubt; see the notes after the results.", "values": {"mean_charges_e": {"Sr": 1.4, "Au": -2.57, "Al": 1.52}, "mean_basin_volumes_Å3": {"Sr": 20.3, "Au": 39.4, "Al": 9.8}}, "structure": {"cell": {"a": 8.019}, "sites": [["Sr", "6b", 0, 0.5, 0.5], ["Au", "8c", 0.1893, 0.1893, 0.1893], ["Al", "8c", 0.3702, 0.3702, 0.3702]], "relaxed_in": "r²SCAN", "starting_structure": "a calculated one from the Alexandria database"}, "ground_state": {"method": "r²SCAN", "program": "our DFT code", "energy_above_hull_meV_per_atom": 2, "magnetic_order": "none"}, "notes_on_the_results": {"notes": ["The remaining notes are on the crystal's structure and ground state.", "Spin–orbit coupling takes the ground state's density of states at the Fermi level from 0.76 to 0.59 per eV per atom. So large a change may come from a sharp peak, and is then unreliable."]}, "run_times": {"this_property": ["Our DFT code, r²SCAN single point with Bader charges (11 atoms, 7×7×7 k-mesh): 21 s on 4 vCPUs (AMD EPYC)."]}}